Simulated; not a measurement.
{"formula": "Mo8O23", "space_group": "P2/c", "property": "a calculation that gave no result", "of": {"calculation": "the electrons' response", "settings": {"functional": "hse06"}}, "method": {"name": "the electrons' response in HSE06, for the crystal as relaxed in r²SCAN+U (U = 2.7 eV on Mo)", "program": "dft"}, "notes": ["The remaining notes are on the crystal's structure and ground state.", "r²SCAN+U can choose the wrong magnetic order, or give one to a crystal that really has none."], "caution": "The crystal's structure or ground state is in some doubt; see the notes after the results.", "structure": {"cell": {"a": 13.435, "b": 4.057, "c": 17.023, "beta": 106.37}, "sites": [["Mo", "4g", 0.0653, 0.0851, 0.4179], ["Mo", "4g", 0.1836, 0.0825, 0.7455], ["Mo", "4g", 0.3156, 0.088, 0.0804], ["Mo", "4g", 0.445, 0.0913, 0.9029], ["O", "2a", 0, 0, 0], ["O", "4g", 0.0656, -0.0065, 0.1644], ["O", "4g", 0.0671, 0.4967, 0.9158], ["O", "4g", 0.1298, -0.007, 0.3297], ["O", "4g", 0.1917, 0.4975, 0.2454], ["O", "4g", 0.2006, -0.0033, 0.4969], ["O", "4g", 0.2627, 0.0148, 0.1646], ["O", "4g", 0.3205, 0.4917, 0.5776], ["O", "4g", 0.326, -0.0107, 0.3274], ["O", "4g", 0.4106, 0.0025, 0.0038], ["O", "4g", 0.4469, 0.4877, 0.4074], ["O", "4g", 0.4573, -0.0103, 0.1515]], "relaxed_in": "r²SCAN+U (U = 2.7 eV on Mo)", "starting_structure": "a measured one from the Crystallography Open Database"}, "ground_state": {"method": "r²SCAN+U", "program": "dft", "energy_above_hull_meV_per_atom": 0, "magnetic_order": "antiferromagnetic"}, "notes_on_the_results": {"notes": ["It was stopped before it finished.", "The remaining notes are on the crystal's structure and ground state.", "Where a spin is spread over several atoms, as here, the gap in r²SCAN+U was mostly from a tenth to nearly all of HSE06's in our tests."]}, "run_times": {"this_calculation": ["HSE06 single point (62 atoms, 12 k-points, spin-polarised): 7.5 min on 16 vCPUs (Intel Xeon).", "HSE06 DFPT permittivity and Born charges with their ground state, unfinished (62 atoms, 12 k-points, spin-polarised): 13 h on 32 vCPUs (Intel Xeon).", "Together these used 423 vCPU-hours."]}}